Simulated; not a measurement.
{"formula": "Ba5SnTe6", "space_group": "C2/m", "property": "point defect", "of": {"defect": "La on Ba's site", "site": ["Ba", "2a", 0, 0, 0]}, "method": {"name": "r²SCAN+rVV10 supercell at one k-point, searched from several starting structures in PBEsol, corrected for its size, and set against HSE06's band edges", "program": "VASP 6.6.1, with our DFT code for the band edges and the permittivity, and pydefect 0.10.1 for the correction"}, "notes": ["Charges from +2 to −1 were calculated, in a supercell of 48 atoms whose images lie 12.9 Å apart. There, at one mean-value k-point, away from Γ, VASP relaxed 14 defect structures with PBEsol, and then, with r²SCAN+rVV10, the best at each charge that the defect held. A relaxation stops, often at its first step in the second functional, once it is predicted to gain under 4 meV more in the first or 8 meV in the second, and that gain is counted. One that runs out of steps may have up to 50 meV left. The size correction (after Kumagai and Oba) uses a static permittivity of 24 to 33 by axis. Of three sites it is on the one that is lowest at a charge of +1, by 0.01 and 0.01 eV in PBEsol. Its other charges were started only there, and on another site its levels may differ.", "The remaining notes are on the crystal's structure and ground state.", "The gap in r²SCAN+rVV10 is typically 20 to 30% too narrow, by our tests.", "With spin–orbit coupling a gap in r²SCAN+rVV10 is usually too narrow, so it needn't be nearer the real one than the gap without."], "caution": "Some of these results are doubtful; see the notes after them.", "values": {"host_band_gap_eV": 2.3, "stable_charges": [1, 0], "transition_levels": [{"charges": "+1/0", "above_valence_band_eV": 2.29, "below_conduction_band_eV": 0.01, "kind": "shallow donor"}], "formation_energy_with_fermi_level_at_valence_band_top_eV": {"+2": -1.34, "+1": -1.34, "0": 0.95}, "formation_energy_with_fermi_level_in_mid_gap_eV": -0.19, "growth_for_these_energies": {"favours_the_defect": "most", "chemical_potentials_from_elements_at_0_K_eV": {"La": -3.89, "Ba": -3.66}, "in_equilibrium_with": ["the phases into which the crystal would decompose, in its place", "elemental Sn", "solid BaTe from the Materials Project", "solid SnTe from the Materials Project", "solid BaLa₂Te₄ (structure by analogy)"]}}, "structure": {"cell": {"a": 8.472, "b": 14.67, "c": 8.472, "beta": 109.51}, "sites": [["Ba", "2a", 0, 0, 0], ["Ba", "4g", 0, 0.3315, 0], ["Ba", "4h", 0, 0.1661, 0.5], ["Sn", "2d", 0, 0.5, 0.5], ["Te", "4i", 0.2618, 0, 0.7429], ["Te", "8j", 0.2403, 0.34, 0.7414]], "relaxed_in": "r²SCAN+rVV10", "starting_structure": "a calculated one from the Alexandria database"}, "ground_state": {"method": "r²SCAN+rVV10", "program": "our DFT code", "energy_above_hull_meV_per_atom": 37, "magnetic_order": "none"}, "notes_on_the_results": {"notes": ["Aligned by the mean electrostatic potential, HSE06's valence-band top lies 0.21 eV below r²SCAN+rVV10's, and its conduction-band bottom 0.16 eV above r²SCAN+rVV10's, whose gap is 1.93 eV with the supercell's settings. These values leave out spin–orbit coupling, which narrows the ground state's gap by 0.13 eV. Unless it is said below, a deep level stays put while those edges move, so its depth changes by that edge's shift.", "The level (+1/0) is shallow: no deeper state of its electron was found by a search that began in PBEsol, and a hydrogen-like model with a calculated band mass of 0.4 free-electron masses binds it by under 0.01 eV.", "At a charge of +1, it has 6 Te at 3.26 to 3.31 Å, where Ba had 6 Te at 3.45 to 3.59 Å.", "These energies put the crystal 37 meV per atom above its competing phases of other formulas, so it is taken as level with them, which narrows the chemical potentials' range or fixes them.", "Where La has a partly filled d or f shell, its levels are less sure, since r²SCAN misplaces such a shell. At a charge of −1 the extra electrons spread widely from each of the search's usual starting structures that settled in PBEsol, whose conduction band lies too low. So four distorted starting structures were relaxed again at a k-point where that band lies 0.37 eV higher. None gave a settled structure with those electrons localised in the gap. A DX centre isn't ruled out.", "With the Fermi level at the valence-band top, the formation energy is 3.77 eV at a charge of −1. By these runs that charge is never stable, and in a larger cell the defect may not keep it.", "With the Fermi level less than 1.34 eV above the valence-band top its energy is below zero, so it would form until it had pushed the Fermi level back.", "At a charge of +2, where it isn't stable, the last carriers may be the band's own, which only so small a cell holds near the defect. Only the nearest neighbours are listed, so longer bonds may be left out."], "on_the_method": {"known_error": "Twenty donors' levels were 0.15 eV from measured ones on average, but the seven deeper than 0.1 eV were 0.4 off and the worst 1.4; formation energies were 0.5 eV off for Schottky and Frenkel pairs, nearly all in halides, and a like calculation of neutral oxygen vacancies was 0.8 eV off."}}, "run_times": {"this_property": ["Our DFT code, r²SCAN single point, 2 runs (12 atoms): 12 s (3×3×3 k-mesh) and 26 s (84 k-points) on 4 vCPUs (AMD EPYC).", "Our DFT code, r²SCAN single point with band energies, 2 runs (12 atoms, 3×3×3 k-mesh): 12 s (bands at 37 k-points) and 16 s (bands at 52 k-points) on 16 vCPUs (AMD EPYC).", "Our DFT code, r²SCAN single point with band energies (12 atoms, 3×3×3 k-mesh, bands at 10 k-points): 16 s on 4 vCPUs (AMD EPYC).", "Our DFT code, HSE06 single point with band energies, 2 runs (12 atoms, 3×3×3 k-mesh): 2.9 min (bands at 1 k-point) and 3.9 min (bands at 4 k-points) on 16 vCPUs (AMD EPYC).", "Our DFT code, r²SCAN single point with band energies (12 atoms, 36 k-points, bands at 4 k-points): 23 s on 4 vCPUs (AMD EPYC).", "Our DFT code, r²SCAN DFPT Γ-point phonons, permittivity and Born charges with their ground state (12 atoms, 32 k-points, further k-points of its own for the field's response): 67 s on 16 vCPUs (AMD EPYC).", "Our DFT code, r²SCAN DFPT Γ-point phonons with their ground state (12 atoms, 5×5×5 k-mesh): 1.8 min on 16 vCPUs (AMD EPYC).", "pydefect, finite-size charge corrections, 15 runs: 2 s each on 4 vCPUs (Intel Xeon), summing to 30 s.", "Its runs, timed or not, include those on the perfect crystal, and any on an element, but not those behind its hull of competing phases."]}}